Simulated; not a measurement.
{"formula": "RbNpV2O8", "space_group": "C2/m", "property": "effective masses", "method": {"name": "r²SCAN without spin–orbit coupling or phonons, as the bare bands' conductivity masses, averaged over each edge's carriers at 300 K", "program": "The DFT code and BoltzTraP2 26.3.1"}, "notes": ["A carrier's mass is the harmonic mean over directions.", "The distance to the next band is the least at one k-point, among the states within 0.1 eV of the edge.", "A density-of-states mass is that of one band with both spins which would hold as many carriers.", "The moments are held in their order, which a real crystal may have lost at 300 K. Another order, even of nearly the same energy, can halve or double a heavy mass.", "Values are capped at 50 mₑ. A heavier mass is only rough, and the interpolation's noise can make it far too light.", "In reality an actinide's 5f bands are much changed by spin–orbit coupling and by correlation, which are left out, so the figures for any edge that is made of them are only a rough guide.", "Coordinates of k are in the reciprocal axes of the conventional cell.", "The remaining notes are on the crystal's structure and ground state.", "A partly filled 5f shell has several states in r²SCAN, and a calculation can end in one that is up to 0.1 eV per atom above the lowest, with another gap and another ranking of the magnetic orders.", "The ground state's moments on neptunium are the spins alone, without the orbital moments that spin–orbit coupling brings. The real moments on neptunium, and their order, may be quite different, or they may vanish.", "r²SCAN puts the filled 5f levels of neptunium too high and the empty ones too low, so the real gap may be much wider than r²SCAN's, as it was by 1.5 to 2 eV in our tests of three dioxides.", "With spin–orbit coupling a gap in r²SCAN is usually too narrow, so it needn't be nearer the real one than the gap without.", "r²SCAN can choose the wrong magnetic order, or give one to a crystal that really has none."], "caution": "Some of these results are doubtful; see the notes after them.", "values": {"electron_mass_mₑ": 1.9, "electron_masses_by_direction_mₑ": {"along a": 1.2, "along b": 1.3, "normal to the ab plane": "over 50"}, "electron_density_of_states_mass_mₑ": 2.1, "effective_density_of_conduction_states_at_300_K_per_cm3": 7.8e+19, "conduction_bottom_at": "zone-boundary point k = (0, 0, 0.5)", "distance_to_the_next_conduction_band_of_its_spin_eV": 0.21, "distance_to_the_conduction_bottom_of_the_other_spin_eV": 0.66, "hole_mass_mₑ": 42, "hole_masses_by_direction_mₑ": {"along b": 20, "at 9° from [10−1]": "over 50", "at 16° from [101]": "over 50"}, "hole_density_of_states_mass_mₑ": 15, "effective_density_of_valence_states_at_300_K_per_cm3": 1.4e+21, "valence_top_at": "near k = (0.71, 0, 0.16)", "distance_to_the_next_valence_band_of_its_spin_eV": 0.4, "distance_to_the_valence_top_of_the_other_spin_eV": 1.52}, "structure": {"cell": {"a": 9.297, "b": 5.854, "c": 8.239, "beta": 93.96}, "sites": [["Rb", "2a", 0, 0, 0], ["Np", "2c", 0, 0, 0.5], ["V", "4i", 0.3664, 0, 0.7129], ["O", "4i", 0.2186, 0, 0.5672], ["O", "4i", 0.3136, 0, 0.8952], ["O", "8j", 0.0328, 0.2538, 0.316]], "relaxed_in": "r²SCAN", "starting_structure": "a calculated one from the Alexandria database"}, "ground_state": {"method": "r²SCAN", "program": "dft", "energy_above_hull_meV_per_atom": 21, "magnetic_order": "ferromagnetic", "kind_of_order_is_decided_in_this_method": false}, "notes_on_the_results": {"notes": ["Electrons, whose edge lies at the zone-boundary point k = (0, 0, 0.5): 1.22 mₑ along a, 1.31 along b and 9900 normal to the ab plane, with a harmonic mean of 1.89. Their density-of-states mass, that of one band with both spins which would hold as many carriers as all their valleys do, is 2.14 mₑ. At the edge's own wavevector, the next band of its spin lies 0.28 eV higher. Among the states within 0.1 eV of the edge, that vertical distance falls to about 0.21 eV. The other spin's edge lies about 0.66 eV higher.", "Holes, whose edge lies at a point near k = (0.71, 0, 0.16): 20.4 mₑ along b, 72 at 9° from [10−1] and 110 at 16° from [101], with a harmonic mean of 41.9. Their density-of-states mass, that of one band with both spins which would hold as many carriers as all their valleys do, is 14.9 mₑ. At the edge's own wavevector, the next band of its spin lies 0.45 eV lower. Among the states within 0.1 eV of the edge, that vertical distance falls to about 0.40 eV. The other spin's edge lies about 1.52 eV lower.", "HSE06 puts the valence top at zone-boundary point k = (1, 0, −0.5), so the holes' masses may differ from these.", "The gap of these bands, 0.83 eV, is well under HSE06's, 2.82, so their edges may be other states than the real ones, or have other shapes.", "The remaining notes are on the crystal's structure and ground state.", "The magnetic order is undecided, since the lowest states are too close to rank with confidence."], "on_the_method": {"known_error": "We have no test on magnets or on bands as narrow as its holes', whose masses depend strongly on the functional, and whose real carriers often hop as small polarons."}}, "run_times": {"this_property": ["r²SCAN single point with band energies, 6 runs (12 atoms, 196 k-points, spin-polarised): from 20 s (bands at 72 k-points) to 43 s (bands at 320 k-points) on 16 vCPUs, summing to 3.0 min.", "BoltzTraP2, band interpolation and Boltzmann transport (12 atoms, 5 bands, 394 irreducible k-points): 5 s on 4 vCPUs (Intel Xeon).", "Together these used 48 vCPU-minutes."]}}